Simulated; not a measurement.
{"formula": "Ca3Au4Zn4", "space_group": "Immm", "property": "orbital make-up of the electronic states", "method": {"name": "r²SCAN, with Löwdin's projections of the states", "program": "our DFT code", "known_error": "In our tests on 61 crystals, our DFT code and VASP agreed within 0.05 eV on a centre and 1 point on a share nine times in ten, but another choice of orbitals often changes a share by 10 to 60% of itself, and typically moves a centre by 0.1 eV, or by 0.3 for an early metal's d and 0.7 for a metal's p."}, "notes": ["Our DFT code projects the states on free atoms' orbitals, made orthogonal by Löwdin's method, and our own script averages over energy, so counts and shares are approximate.", "A shell's centre is the mean energy of the middle 80% of its filled states, over all its element's atoms, and its marks are the means around their 10% and 90% points. Its count includes its share of the bonds, so a formally empty shell has one too.", "In our tests against measurement (in arXiv:1505.05245 and arXiv:2007.11150), r²SCAN put the d states of Zn and Cd 1.6 to 3.2 eV too high.", "Energies are from the Fermi level, and states are counted down to −12 eV, or −17 for Zn 3d. A shell may have gaps between its marks, so its centre is a mean and needn't be a level. Weight in a distant band can pull a mark far out, and the centre too.", "Densities of states are of both spins, and are converged to about 5%, except beside narrow peaks and in dips. Those at the Fermi level are averaged over about 0.1 eV, so beside a steep edge they take in its tail.", "The empty d shell of Ca is projected on for the shares, and not for the counts.", "The d shell of Ca is wide enough to take in part of the neighbours' states, so its weight at the Fermi level can be too high.", "These states are calculated without spin–orbit coupling, which would split Au 5d."], "caution": "Some of these results are doubtful; see the notes after them.", "values": {"filled_shells": {"Au 5d": {"electrons_per_atom": 9.8, "centre_eV": -4.99, "lower_mark_eV": -6.2, "upper_mark_eV": -4.2}, "Zn 3d": {"electrons_per_atom": 10.0, "centre_eV": -7.53, "lower_mark_eV": -7.8, "upper_mark_eV": -6.8}}, "states_at_the_fermi_level_per_eV_per_atom": 0.41, "mean_states_per_eV_per_atom_in_ranges_from_the_fermi_level": {"−1.5 to 0 eV": 0.31, "−0.3 to 0 eV": 0.36, "0 to 0.3 eV": 0.43, "0 to 1.5 eV": 0.5}, "shares_at_the_fermi_level_percent": {"Ca 3d": 30, "Au 5d": 4, "the rest": 65}, "states_at_the_fermi_level_per_eV_per_atom_of_its_element": {"Ca 3d": 0.46, "Au 5d": 0.05, "Zn 3d": 0.006}}, "structure": {"cell": {"a": 4.293, "b": 7.285, "c": 14.35}, "sites": [["Ca", "2a", 0, 0, 0], ["Ca", "4j", 0.5, 0, 0.3726], ["Au", "4h", 0, 0.1964, 0.5], ["Au", "4i", 0, 0, 0.2189], ["Zn", "8l", 0, 0.3104, 0.3271]], "relaxed_in": "r²SCAN", "starting_structure": "a guess, made by putting other elements into another crystal's structure, and relaxing or resizing it with learned potentials"}, "ground_state": {"method": "r²SCAN", "program": "our DFT code", "energy_above_hull_meV_per_atom": 0, "magnetic_order": "none"}, "notes_on_the_results": {"notes": ["Within 1.5 eV of the Fermi level the density of states, per eV and atom and averaged over about 0.1 eV, is highest (0.57) at +1.10 eV. Within 1.5 eV of the Fermi level it is lowest (0.20) at −1.35 eV.", "The rest of the states lies in shells that aren't named, such as most elements' outer s, or in no orbital, as between the atoms. At the Fermi level it is so large that the named shells are a poor description. Most metals' empty p shells aren't projected on, so their neighbours' counts and shares take in part of that weight.", "The remaining notes are on the crystal's structure and ground state.", "Learned potentials relaxed some other structures of this formula and put them higher, and DFT didn't calculate them, so one may still be lower."]}, "run_times": {"this_property": ["Our DFT code, r²SCAN single point with density of states, 2 runs (11 atoms, 9×9×9 k-mesh, 16×16×16 k-mesh for the density of states): 56 to 66 s each on 16 vCPUs (AMD EPYC).", "Of these, the runs added for the analysis of the shells (methods run: r²SCAN) used 15 vCPU-minutes.", "Of these, the runs added for the analysis of the Fermi level (methods run: r²SCAN) used 18 vCPU-minutes.", "A calculation may also rest on runs that weren't added for it."]}}